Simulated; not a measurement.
{"film": "amorphous InGaZnO₄ of low density (5.53 g/cm³)", "defect": "one added H", "series": "Added H atoms in amorphous InGaZnO₄ of low density (5.53 g/cm³), from site to site", "method": "Plane-wave PAW DFT in our DFT code, at the one k-point (¼, ¼, ¼) and at the film's own fixed lattice. r²SCAN found the structures, with the middle of a smooth cutoff at 330 eV in the searches and then at 540 eV. HSE06, DD-PBE0 and HISS are single points at those structures, at 510 eV. DD-PBE0 has 1/ε∞ = 0.292 of exact exchange, by the film's calculated ε∞, and HISS is a double range-separated hybrid. An even number of electrons was relaxed without spin, and then tested for a lower magnetic state in r²SCAN, but in the hybrids only at saddles with a narrow gap. \"HSE06, relaxed\" is no single point, but has each structure converged again in HSE06. At each charge DFT relaxed starting structures about the site, and for a full shell that stayed there a learned potential proposed more. The lowest form at the site was taken, which needn't be the lowest in the cell. Where hops were searched, it then settled, step by step, into any lower minimum that it reaches with its electrons kept, either over less than 0.2 eV or, if that minimum is no hop away, by a way no higher than its lowest hop. Values are for the settled form unless they say otherwise. H was searched throughout one sphere, of radius 3.5 Å about an O, so its forms lie at different places. At +1 it's a hydroxyl. At −1 it was searched as H⁻ on metal, and separately as a hydroxyl beside two electrons that metals trap within 4.2 Å of the H, and a level takes the lower of those in each method unless it says otherwise. That second search mostly began by drawing two metals together as the O between them made way. It had no learned potential, hops or settling, so how fast its form arises is unknown, and charge 0 wasn't started from it. A formation energy has the Fermi level at the conduction edge, counts O from ½O₂ and H from ½H₂ at rest, and has Kumagai and Oba's correction for a charge's images. A level (q/q′) is the Fermi level at which those charges tie. Levels are counted from the same method's conduction edge in the perfect cell, with its atoms at rest, so a negative one is in the gap and a positive one in the band. That edge is at Γ, from a 2×2×2 mesh. Electrons that spread over more than a quarter of the atoms are the band's, and give no value. Atoms' shares and charges, lengths and harmonic wavenumbers are r²SCAN's. A free energy adds the ideal gas and three modes for each atom that comes or goes, and no other change in the film's vibrations or edges. To see whether the glass itself had relaxed, each full shell's form was undone, with any missing O put back in the best of up to 25 holes. A form one hop away wasn't, and may include such a gain. It's the end of one of the lowest few hops, and others may end lower. In, Ga and Zn count as bonded to O within 2.65, 2.35 and 2.5 Å, and to H within 2.45, 2.2 and 2.25. A bond to O is broken or made if it passes that by 0.15 Å on both sides. Coordinates are in Å from the O, the vacant site, the H or the middle of two H.", "film's_making": "The film is modelled by 8 cubic, periodic and stoichiometric cells of 168 atoms, with no surface and no hydrogen of their own. A learned potential cooled each from a melt, at 10 K/ps from 1,900 to 700 K, in a swollen box that it then released, which left it less dense, with wider voids. r²SCAN relaxed the cells to zero pressure, though a cube keeps a shear stress of about 1 GPa, and aged them: it put a vacancy (neutral, and +2) or a proton at each O, or a hydride beside each metal atom, relaxed, undid that and relaxed again, and kept any form that was over 0.04 eV lower with no O–O or metal–metal bond. A wider search can still find lower ones. A sputtered or ALD film isn't made so, and its structure may differ.", "known_errors": "At 34 sites r²SCAN's search was repeated with twice the effort and another seed. Of their 60 forms, 49 kept their energy within 0.05 eV. Seven came out lower, by up to 0.4 eV (about 30% of r²SCAN's gap), and four higher, by up to 0.75. Forms in five compositions were relaxed again in cells eight times as large, in r²SCAN at the lower cutoff and with no new search. Some bare vacancies then gave their electrons to the band, and fell by 0.4 to 1.5 eV (30% of r²SCAN's gap or more), so the small cell can hold forms that a film wouldn't. They were all three neutral ones whose filled level lay within 0.3 eV of the conduction edge, three of 13 from there to 0.7, and seven of nine at +1 within 0.6, but none of 13 deeper forms. With electrons kept at the defect, 39 levels moved by 0.05 eV (root mean square; 4% of that gap), and 81 formation energies by 0.06, but 20 others, in which more than five atoms move over 0.5 Å, by 0.18 (15%). At the same structures, 16 r²SCAN levels differed in VASP by 0.04 eV, and 40 formation energies by 0.07 (root mean squares; 3 and 5% of the gap). From each method's conduction edge, 29 levels lay on average 0.57 eV higher in r²SCAN than in the RPA with G₀W₀'s edge, and 0.40 higher in HSE06 (19 and 14% of G₀W₀'s gap). DD-PBE0's and HISS's differed from the RPA's by 2 and 5% of it (root mean squares), though their gaps are 17% wider. Those tests were made before the hydroxyl was searched at −1. With about twice the starts its energy stayed within 0.05 eV at 17 of 24 sites, fell at six, by up to 0.3 eV (about 25% of r²SCAN's gap), and rose at one, by 0.4. A site then also starts from the whole cell's other minima, which lowered about one in eight, by a median of 0.3 eV and up to 1.2. Others may be missed by as much. In cells eight times as large, 20 forms with two electrons trapped beside one H were relaxed again too. Five of the nine whose filled level lay over r²SCAN's conduction edge or within 0.3 eV of it gave them to the band, but none of 11 deeper ones. With their electrons kept, their levels moved by 0.05 eV (root mean square; 3% of r²SCAN's gap). With the hydroxyl, 13 r²SCAN levels differed in VASP by 0.02 eV (2% of the gap), and 11 lay on average 0.57 eV over the RPA's, HSE06's 0.36 over, DD-PBE0's 0.04 under and HISS's 0.06 over (19, 12, 1 and 2% of G₀W₀'s gap). The correction for images puts its whole charge at the H, which by a model of two point charges lowers its level by about 0.02 eV.", "lab_check": "We found no measured thermodynamic level or formation energy of this defect in an amorphous film, so those and their trends with composition are unchecked. r²SCAN and HSE06 make H a shallow donor in crystalline ZnO, In₂O₃ and β-Ga₂O₃, as H or muonium is observed to be, while DD-PBE0 and HISS put its (+1/−1) level 0.3 eV under β-Ga₂O₃'s conduction edge. In dense amorphous InGaZnO₄ each method makes the lowest H⁺ stabler than the lowest H⁻ up to the conduction edge, in all eight cells, and in HSE06 no neutral atom was stable at any of 58 sites, as measured carriers and muons imply. A hydroxyl beside two trapped electrons, which was searched after that check, is stabler than the cell's lowest H⁺ at the edge in one of them in DD-PBE0 and HISS, and in none in r²SCAN or HSE06. With no bar set, H⁻'s filled level there (at the 50 or so sites where it stood out from the valence band) was on average 27% shallower in HSE06 than a measured state that grows with H but may be OH's, and 3 to 6% deeper in HISS and DD-PBE0. Five of hydrogen's harmonic wavenumbers in crystalline ZnO and In₂O₃ were 5.3% from measured ones in r²SCAN (root mean square, with the stretches' anharmonicity taken out), which just misses our bar of 5%. HSE06's gap of amorphous InGaZnO₄ is 21% under measured ones, and DD-PBE0's and HISS's are 8 to 9% over.", "cell": {"atoms": "In24 Ga24 Zn24 O96", "side_Å": 13.11, "film's_density_g/cm³": 5.53}, "site": "cell 1, site 158, an O that was chosen at random, apart from its cell's others", "cell's_gap_eV": {"r²SCAN": 1.36, "HSE06": 2.53, "DD-PBE0": 3.64, "HISS": 3.42, "HSE06, relaxed": 2.61}, "calculated_static_permittivity_in_the_correction": 11.0, "charges": [{"charge": "+1", "starting_structures": "57, of which 11 went to another place or bonding", "hydrogen_is": "a hydroxyl", "hydrogen": [{"nearest_O_Å": 0.965, "next_O_Å": 2.54, "between_those_O_Å": 3.12, "nearest_O's_metals": "In at 2.19 Å (6 O), In at 2.20 Å (6 O)", "Bader_charge_e": 0.58}], "from_the_chosen_site_Å": 2.59, "film's_change": {"furthest_move": "O by 1.40 Å", "move_over_0.5_Å": "3 O", "bonds_broken": "1 In–O and 1 Ga–O", "bonds_made": "2 In–O"}, "atoms_within_3.5_Å_xyz": "H 0.00 0.00 0.00; O -0.86 -0.31 -0.31; O 2.07 -1.36 -0.58; O 0.34 -1.92 1.89; In -1.74 -1.86 0.97; In -0.73 -1.65 -2.05; Ga 1.27 -2.62 0.47; O -0.33 -3.11 -0.39; O -2.76 -1.77 -1.10", "H's_wavenumbers_cm⁻¹": [3772, 836, 610], "formation_energy_eV": {"r²SCAN": -0.94, "HSE06": -0.78, "DD-PBE0": -0.34, "HISS": -0.49, "HSE06, relaxed": -0.78}, "of_which_the_images'_correction_in_r²SCAN_eV": 0.11, "to_add_for_a_free_energy_eV": {"for its H, against 0.05 bar of H₂": {"100 °C": 0.44}}}, {"charge": "0", "searched_without": "any start from the hydroxyl beside trapped electrons, which with one electron may be a form too, and the lowest", "starting_structures": "2, of which 1 trapped their charge elsewhere in the film and 1 gave electrons to the conduction band", "no_form": "r²SCAN found none here, and the hybrids weren't tried."}, {"charge": "−1", "searched_as": "H⁻ on metal", "starting_structures": "45, of which 18 went to another place or bonding and 2 gave electrons to the conduction band", "hydrogen_is": "H on metal", "hydrogen": [{"nearest_O_Å": 2.615, "its_metals": "Zn at 1.75 Å (4 O), In at 1.95 Å (5 O)", "Bader_charge_e": -0.47}], "from_the_chosen_site_Å": 5.45, "film's_change": {"furthest_move": "In by 0.86 Å", "move_over_0.5_Å": "1 In and 3 O", "bonds_broken": "2 In–O and 1 Ga–O", "bonds_made": "2 In–O"}, "atoms_within_3.5_Å_xyz": "H 0.00 0.00 0.00; Zn 0.85 -1.47 0.46; In -1.41 1.24 -0.52; O 1.26 -1.67 -1.57; O -0.06 -1.26 2.33; Ga 0.33 -0.45 -2.59; O -2.61 -0.31 0.40; Zn -1.70 -0.14 2.12; O 2.71 -0.61 0.40; O -1.25 0.41 -2.53; O 0.02 2.77 -0.92; O 1.77 0.77 -2.40; O -1.55 1.86 1.90; Ga 3.01 -0.52 -1.46", "H's_wavenumbers_cm⁻¹": [1443, 752, 637], "highest_filled_Kohn–Sham_level_with_over_8%_on_H,_where_near_or_over_the_valence_edge_eV": {"r²SCAN": -1.22, "HSE06": -2.16, "DD-PBE0": -3.22, "HISS": -2.92, "HSE06, relaxed": -2.2}, "formation_energy_eV": {"r²SCAN": 0.85, "HSE06": 0.69, "DD-PBE0": 0.24, "HISS": 0.37, "HSE06, relaxed": 0.66}, "of_which_the_images'_correction_in_r²SCAN_eV": 0.1, "to_add_for_a_free_energy_eV": {"for its H, against 0.05 bar of H₂": {"100 °C": 0.29}}}, {"charge": "−1", "searched_as": "a hydroxyl beside two trapped electrons", "starting_structures": "95, of which 13 went to another place or bonding, 4 trapped their charge elsewhere in the film and 44 gave electrons to the conduction band", "hydrogen_is": "a hydroxyl", "hydrogen": [{"nearest_O_Å": 0.974, "next_O_Å": 1.94, "between_those_O_Å": 2.81, "nearest_O's_metals": "In at 2.10 Å (6 O), In at 2.23 Å (4 O)", "Bader_charge_e": 0.59}], "trapped_electrons": {"of_the_highest_filled_level": "In with 5 O has 20% (and gains 0.62 e), In with 4 O has 16% (and gains 0.47 e)", "closest_of_those_metals": "In–In at 3.03 Å, against 3.81 in the perfect film"}, "from_the_chosen_site_Å": 2.15, "film's_change": {"furthest_move": "O by 1.71 Å", "move_over_0.5_Å": "1 O and 1 In", "bonds_broken": "2 In–O"}, "atoms_within_3.5_Å_xyz": "H 0.00 0.00 0.00; O -0.74 0.09 -0.62; O 1.26 -1.17 0.89; In -1.88 -1.68 -0.46; In -0.07 -0.15 -2.74; In 2.09 -1.67 -1.24; Ga 0.42 -2.40 1.97; O -2.98 -0.67 1.14; In 2.94 -0.09 1.55; O -1.20 -2.93 1.19; O 2.19 2.43 -0.93", "H's_wavenumbers_cm⁻¹": [3564, 946, 718], "trapped_electrons'_Kohn–Sham_level_eV": {"r²SCAN": -0.3, "HSE06": -0.87, "DD-PBE0": -1.82, "HISS": -1.33, "HSE06, relaxed": -1.02}, "formation_energy_eV": {"r²SCAN": 0.96, "HSE06": 0.63, "DD-PBE0": 0.21, "HISS": 0.43, "HSE06, relaxed": 0.59}, "of_which_the_images'_correction_in_r²SCAN_eV": 0.11, "to_add_for_a_free_energy_eV": {"for its H, against 0.05 bar of H₂": {"100 °C": 0.44}}, "relaxed_at_+1,_in_r²SCAN_at_the_lower_cutoff": {"over_the_form_given_at_+1_eV": 0.36, "film's_furthest_atom_from_its_first_place_Å": 0.28}}], "level_(+1/−1)_from_the_conduction_edge_eV": {"r²SCAN": 0.89, "HSE06": 0.7, "DD-PBE0": 0.27, "HISS": 0.43, "HSE06, relaxed": 0.68}, "that_level_with_each_form_at_−1_eV": {"searched as H⁻ on metal": {"r²SCAN": 0.89, "HSE06": 0.73, "DD-PBE0": 0.29, "HISS": 0.43, "HSE06, relaxed": 0.72}, "searched as a hydroxyl beside two trapped electrons": {"r²SCAN": 0.95, "HSE06": 0.7, "DD-PBE0": 0.27, "HISS": 0.46, "HSE06, relaxed": 0.68}}, "stable_charge_at_the_conduction_edge,_before_any_hop": {"r²SCAN": "+1", "HSE06": "+1", "DD-PBE0": "+1", "HISS": "+1", "HSE06, relaxed": "+1"}, "those_methods_agree_on_it": true, "repeats": [{"method": "r²SCAN in VASP 6.6.1, with its usual PAW potentials (In_d, Ga_d, Zn, O and H), at 600 eV and at the same k-point and structures. Where a filled level lies within 0.5 eV of the conduction edge, the lower of a singlet and a triplet is taken. A charged cell's PBEsol start warns of BRMIX, as it begins from neutral atoms. The gases, the alignment, the gap and the edge are VASP's own, the last two from a run at Γ alone.", "cell's_gap_eV": 1.31, "formation_energy_by_charge,_with_the_first_form_at_−1_eV": {"+1": -0.9, "−1": 0.83}, "level_(+1/−1)_with_the_first_form_at_−1,_from_the_conduction_edge_eV": 0.87}], "notes": ["In the first form at −1, it settled outside the places or the bonding that were searched, and the values are for where it went."], "note_on_the_runs": "A run of rough relaxations has up to four, with the time of all and the steps of the longest.", "run_times": ["rough r²SCAN relaxations of a search, in our DFT code, 33 runs (168 to 169 atoms): 42 to 642 s each on 8 vCPUs (AMD EPYC).", "relaxations with a learned potential, and not DFT, 2 runs (169 atoms): 6 to 10 s each on one shared H100.", "r²SCAN relaxation and single point, in our DFT code, 3 runs (169 atoms): 250 to 952 s each on 8 vCPUs (AMD EPYC, Intel Xeon).", "single points in HSE06, DD-PBE0, HISS, with the search for lower states, in our DFT code, 3 runs (168 to 169 atoms): 39 to 55 s each on one H200.", "HSE06 relaxation and single point, in our DFT code, 3 runs (168 to 169 atoms): 20 to 24 s each on one H200.", "r²SCAN force constants by finite differences, in our DFT code, 3 runs (169 atoms): 251 to 1,136 s each on 8 vCPUs (AMD EPYC, Intel Xeon).", "the molecule H₂ in each method, in our DFT code (2 atoms): 53 s on one H200.", "rough r²SCAN relaxations of a search, in our DFT code, 26 runs (168 to 169 atoms): 121 to 2,702 s each on 4 vCPUs (AMD EPYC, Intel Xeon).", "single points in HSE06, DD-PBE0, HISS, with the search for lower states, in our DFT code (169 atoms): 49 s on one H100.", "HSE06 relaxation and single point, in our DFT code (169 atoms): 29 s on one H100.", "r²SCAN relaxation and single point, in our DFT code (168 atoms): 12 s on one H200.", "single points in r²SCAN, HSE06, DD-PBE0, HISS, with the search for lower states, in our DFT code (168 atoms): 120 s on one H200.", "single points in HSE06, with the search for lower states, in our DFT code (168 atoms): 39 s on one H200."]}